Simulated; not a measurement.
{"title": "Electromigration barriers: the Al vacancy on Al2Lu(111)", "crystal": {"formula": "Al2Lu", "structure": "C15", "space group": "Fd-3m (227)", "r²SCAN conventional cell's edges in Å, and its angles": [7.704, 7.704, 7.704, 90.0, 90.0, 90.0]}, "face": "An ideal cut, bare and relaxed, with no search for a reconstruction or segregation. It has Al outermost. Of this plane's 4 ideal cuts it's the lowest in r²SCAN, at the exact composition. Of the 5 densest lattice planes that were compared, this has the lowest r²SCAN surface energy, as the mean of a cut's two sides. Those cuts are all between whole layers. A face with only part of its top layer wasn't among them, and can be lower.", "method": "Plane-wave PAW DFT, in a periodic slab of 60 atoms, 8.9 Å thick, with its lowest layers held, about 15 Å of vacuum and a dipole correction, at the perfect crystal's lattice at 0 K, with no spin–orbit coupling or zero-point energy. The learned potential PET-MAD proposed the starting structures, and gives none of the values. Structures and vibrations are r²SCAN's, without spin, with 0.25 eV of Gaussian smearing and k-points about 0.19 Å⁻¹ apart. Energies are single points on an interpolated mesh that is twice as fine, extrapolated from 0.15 eV of smearing to none, each with a search for lower electronic and magnetic states at 0.33 Å⁻¹. PBEsol and RPBE take those structures, scaled to their own volumes of the crystal. The smooth cutoff's middle is 360 eV in r²SCAN and 360 eV in the others.", "lab_check": "This method missed its lab check. The main method differed from 11 measured barriers of a metal's own adatom, on faces of Al, Cu, Ir, Rh and W, by 22% on average (9 too high), and gave no value for 1 more. Our limit for passing is 20%. Vacancies, formation energies and compounds' faces are unchecked.", "our_tests": "In r²SCAN, on pure metals, larger slabs moved 47 defects' easiest barriers on average by 5% of their mean size (0.29 eV at most, and 8 by over 10%), their formation energies by 10% (0.22 eV, and 22), and 39 activation energies by 4% (0.28 eV, and 7). Denser k-points moved barriers and activation energies by under 1% on average, and δD's prefactor by up to twofold. Compounds' faces weren't tested so. A search can miss a lower form or route. ", "about": "As this defect travels it carries 1 Al atom the other way. A migration barrier is the highest saddle of the lowest route found on which the defect advances without end, over the lowest form that has the same atoms, which needn't lie on that route. How much it carries depends on its number too, so the activation energy adds its formation energy, with atoms taken from or given to the bulk. That is an effective energy at 300 °C, with the chemical potentials that the bulk's single defects set at the exact composition. δD is its number per area in equilibrium, with its vibrations' entropy, times its diffusion coefficient and an atom's volume, on a terrace with no steps or thermal expansion. Neither δD nor the activation energy is given where it forms for under 0.15 eV in this slab, since a face with so cheap a defect wouldn't stay as it was cut. Rates are from classical harmonic transition-state theory, with the forms in equilibrium with each other, and are poor for barriers under about 0.15 eV. All methods use r²SCAN's vibrations of all the free atoms, in which any mode under 0.7 THz counts as that, but for a saddle's unstable one. Diffusion is that of a walk on the listed hops. A hop with no prefactor of its own takes that of r²SCAN's limiting one, and a form with no vibrations of its own takes the entropy of r²SCAN's lowest. The walk's count of parallel paths can be threefold off. The temperatures stand for a working chip, an accelerated test and the hottest step in making its wiring, at zero pressure. The current's force isn't calculated here. Lengths are in Å, volumes in Å³, charges in e and moments in μB. Bader charges are rough, and are left out where the program found their basins unstable.", "search": {"about": "The potential tried hops of near atoms of either element into an empty site, and of two in a chain where one alone fell back. The defect had to stay within about 5 Å across, with at most three further misplaced atoms or empty sites, and no deeper than 1.6 Å. That width left out its displaced neighbours. It sought no saddle over 7 eV. r²SCAN screened the likely hops by single points, and refined the lowest routes by climbing-image elastic bands.", "on the potential": {"forms": 3, "elastic bands": 10}, "in r²SCAN": {"single points": 5, "relaxations": 1, "elastic bands": 2}}, "supercell": [[5.4473, -9.435, 0.0], [5.4473, 9.435, 0.0], [0.0, 0.0, 24.0]], "top layers of the clean face, in r²SCAN": {"Al": {"mean Bader charge": -0.4}, "Lu": {"mean Bader charge": 1.37}}, "forms, with energies over each method's lowest": [{"form": 1, "energy, eV": {"r²SCAN": 0.0, "PBEsol": 0.0, "RPBE": 0.0}, "in r²SCAN": {"parts": [{"part": "Al vacancy", "site's depth under the top": 0.0, "neighbours": {"Al": "1 at 2.60, 2 at 2.71, 2 at 2.83", "Lu": "2 at 3.11, 1 at 3.17"}, "neighbours in the perfect cell": {"Al": "3 at 2.69, 2 at 2.76", "Lu": "2 at 3.09, 1 at 3.19"}, "neighbours' mean Bader charges": {"Al": -0.45, "Lu": 1.33}}], "structure": {"elements, in order": "Al16Lu8Al27Lu8", "positions": [[2.7237, 3.145, 6.5], [1.3618, 0.7863, 6.5], [4.0855, 0.7863, 6.5], [0.0, 0.0, 8.7239], [5.4473, 7.8625, 6.5], [4.0855, 5.5038, 6.5], [6.8091, 5.5038, 6.5], [2.7237, 4.7175, 8.7239], [5.4473, -1.5725, 6.5], [4.0855, -3.9313, 6.5], [6.8091, -3.9313, 6.5], [2.7237, -4.7175, 8.7239], [8.171, 3.145, 6.5], [6.8092, 0.7863, 6.5], [9.5328, 0.7863, 6.5], [5.4473, 0.0, 8.7239], [5.4473, 3.145, 8.1679], [2.7237, 1.5725, 9.2798], [2.7237, -1.5725, 8.1679], [5.4473, 6.29, 9.2798], [8.171, -1.5725, 8.1679], [5.4473, -3.145, 9.2798], [5.4473, -6.29, 8.1679], [8.171, 1.5725, 9.2798], [5.4429, 1.5689, 10.952], [6.8109, 3.9292, 10.9573], [4.0848, 3.9296, 10.9473], [5.4473, 3.1292, 13.1645], [4.0643, 2.3704, 15.2995], [1.3794, 2.3716, 15.299], [2.7232, -3.1419, 10.984], [4.0802, -0.7832, 10.9656], [1.3663, -0.7833, 10.9654], [2.7228, -1.5302, 13.2646], [5.4377, 4.711, 15.3357], [6.8061, 6.9776, 15.3527], [4.1261, 7.071, 15.3781], [8.1707, -3.1462, 10.953], [9.5368, -0.7848, 10.9607], [6.8046, -0.7847, 10.9604], [8.1696, -1.5861, 13.1894], [5.4553, -4.7233, 15.3355], [6.7663, -2.3638, 15.3783], [4.0863, -2.4558, 15.3529], [5.4509, -7.8662, 10.9522], [6.8088, -5.5055, 10.9474], [4.0829, -5.5059, 10.9571], [5.4451, -6.3059, 13.1645], [8.17, 0.0045, 15.3321], [9.5461, 2.3026, 15.3633], [6.7932, 2.3024, 15.3638], [2.7233, 1.5731, 12.5872], [-0.004, -0.0259, 13.8491], [5.4432, 6.2933, 12.5517], [2.7225, 4.743, 13.875], [5.45, -3.1413, 12.5504], [2.7231, -4.7695, 13.8729], [8.1696, 1.5528, 12.5605], [5.4491, -0.0259, 13.85]]}}}], "hops, with energies likewise": [{"hop": 1, "from form": 1, "to form": 1, "moves": ["Al goes 2.73 Å, from Al's site to Al's site"], "saddle, eV": {"r²SCAN": 0.79, "PBEsol": 0.65, "RPBE": 0.67}, "r²SCAN Vineyard prefactor from form 1, THz": 26.0}, {"hop": 2, "from form": 1, "to form": 1, "moves": ["Al goes 2.9 Å, from Al's site to Al's site"], "saddle, eV": {"r²SCAN": 0.78, "PBEsol": 0.66, "RPBE": 0.67}, "r²SCAN Vineyard prefactor from form 1, THz": 23.0}], "directions": {"in any direction": {"the hops in one period of r²SCAN's route, each in some orientation and sense": [1, 2], "limiting hop": {"r²SCAN": 1, "PBEsol": 2, "RPBE": 2}, "migration barrier, eV": {"r²SCAN": 0.79, "PBEsol": 0.66, "RPBE": 0.67, "spread": "0.13 eV, or 19% of their mean size"}, "activation energy, with its formation, eV": {"r²SCAN": 1.83, "PBEsol": 1.66, "RPBE": 1.58, "spread": "0.25 eV, or 15% of their mean size"}, "rates": {"r²SCAN unstable mode, i THz": 3.7, "r²SCAN Vineyard prefactor from form 1, in the fixed cell, THz": 26.0, "prefactor in a method with another limiting hop or lowest form, from r²SCAN's vibrations of those, as used, THz": {"PBEsol": 23.0, "RPBE": 23.0}, "log10 of the passages over one such saddle each way, per second, over the number of defects in the lowest form": {"100 °C": {"r²SCAN": 2.7, "PBEsol": 4.5, "RPBE": 4.3, "spread": 1.8}, "300 °C": {"r²SCAN": 6.5, "PBEsol": 7.6, "RPBE": 7.5, "spread": 1.1}, "400 °C": {"r²SCAN": 7.5, "PBEsol": 8.5, "RPBE": 8.4, "spread": 1.0}}}, "log10 of the defect's own diffusion coefficient at 300 °C, in cm²/s": {"r²SCAN": -8.6, "PBEsol": -7.5, "RPBE": -7.6}, "log10 of δD, in cm³/s": {"100 °C": {"r²SCAN": -33.5, "PBEsol": -31.3, "RPBE": -30.2, "spread": 3.3}, "300 °C": {"r²SCAN": -24.9, "PBEsol": -23.4, "RPBE": -22.7, "spread": 2.2}, "400 °C": {"r²SCAN": -22.5, "PBEsol": -21.3, "RPBE": -20.7, "spread": 1.8}}, "limiting saddle, in r²SCAN": {"moving atoms": [{"element": "Al", "off the straight line": 0.16, "neighbours": {"Al": "1 at 2.60, 2 at 3.36, 2 at 3.42", "Lu": "1 at 2.83, 1 at 3.00"}}], "structure": {"elements, in order": "Al16Lu8Al27Lu8", "positions": [[2.7237, 3.145, 6.5], [1.3618, 0.7863, 6.5], [4.0855, 0.7863, 6.5], [0.0, 0.0, 8.7239], [5.4473, 7.8625, 6.5], [4.0855, 5.5038, 6.5], [6.8091, 5.5038, 6.5], [2.7237, 4.7175, 8.7239], [5.4473, -1.5725, 6.5], [4.0855, -3.9313, 6.5], [6.8091, -3.9313, 6.5], [2.7237, -4.7175, 8.7239], [8.171, 3.145, 6.5], [6.8092, 0.7863, 6.5], [9.5328, 0.7863, 6.5], [5.4473, 0.0, 8.7239], [5.4473, 3.145, 8.1679], [2.7237, 1.5725, 9.2798], [2.7237, -1.5725, 8.1679], [5.4473, 6.29, 9.2798], [8.171, -1.5725, 8.1679], [5.4473, -3.145, 9.2798], [5.4473, -6.29, 8.1679], [8.171, 1.5725, 9.2798], [5.4582, 1.576, 10.9483], [6.8172, 3.9359, 10.9604], [4.0939, 3.9389, 10.9483], [5.4501, 3.1467, 13.1825], [4.1704, 2.4079, 15.3975], [1.9226, 1.11, 15.3293], [2.7265, -3.1376, 10.9922], [4.082, -0.7841, 10.9668], [1.3608, -0.7887, 10.9519], [2.691, -1.4384, 13.272], [5.4491, 4.7643, 15.3502], [6.7722, 7.1777, 15.3952], [4.0855, 7.0664, 15.3606], [8.1639, -3.1532, 10.9597], [9.5213, -0.7929, 10.9457], [6.7985, -0.7883, 10.9597], [8.1299, -1.5962, 13.1934], [5.3814, -4.7066, 15.3476], [6.7566, -2.3891, 15.4138], [4.0619, -2.4213, 15.3476], [5.4446, -7.8621, 10.9519], [6.8092, -5.5077, 10.9668], [4.0933, -5.5049, 10.9923], [5.5472, -6.3853, 13.272], [8.1624, 0.005, 15.3606], [9.6022, 2.2761, 15.3951], [6.8504, 2.337, 15.3502], [2.7568, 1.5917, 12.4854], [-0.1045, -0.0603, 13.73], [5.4451, 6.2882, 12.5579], [2.7192, 4.7124, 13.8845], [5.4454, -3.1461, 12.5765], [2.7127, -4.7239, 13.8962], [8.1683, 1.5715, 12.5579], [5.4405, -0.0012, 13.8846]]}}}}, "for reference, copper's vacancy on (111), calculated alike": {"migration barrier, eV": {"r²SCAN": 0.74, "PBEsol": 0.75, "RPBE": 0.63}, "activation energy, with its formation, eV": {"r²SCAN": 1.61, "PBEsol": 1.68, "RPBE": 1.35}}, "run_times": ["r²SCAN relaxation of the crystal, and its stresses in each functional, in the DFT code (6 atoms): 44 s on 16 vCPUs (AMD EPYC).", "r²SCAN relaxation of the clean face in the DFT code (15 atoms): 18 s on 16 vCPUs (Intel Xeon).", "r²SCAN relaxation, 2 runs (59 to 60 atoms): 16 to 71 s each on 16 vCPUs (AMD EPYC, Intel Xeon).", "r²SCAN single point, with a search for lower electronic states, in the DFT code, 4 runs (59 to 60 atoms): 112 to 182 s each on 16 vCPUs (AMD EPYC).", "PBEsol single point, with a search for lower electronic states, in the DFT code, 3 runs (59 to 60 atoms): 63 to 178 s each on 16 vCPUs (AMD EPYC, Intel Xeon).", "RPBE single point, with a search for lower electronic states, in the DFT code, 4 runs (59 to 60 atoms): 61 to 185 s each on 16 vCPUs (AMD EPYC, Intel Xeon).", "r²SCAN vibrations in the DFT code (60 atoms): 284 s on 16 vCPUs (AMD EPYC).", "search for forms and paths on a learned potential (59 atoms): 133 s on 16 vCPUs (AMD EPYC).", "r²SCAN single points on proposed structures in the DFT code (59 atoms): 85 s on 16 vCPUs (AMD EPYC).", "r²SCAN climbing-image elastic band in the DFT code, 2 runs (59 atoms): 21 to 33 s each on one H100.", "r²SCAN vibrations, for some of the atoms, in the DFT code, 6 runs (59 atoms): 892 to 3,564 s each on 16 vCPUs (AMD EPYC, Intel Xeon).", "PBEsol single point, with a search for lower electronic states, in the DFT code (59 atoms): 12 s on one H100."]}